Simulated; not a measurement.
{"formula": "SrBi", "space_group": "P6_3/mmc", "property": "Bader charges", "method": {"name": "r²SCAN+rVV10, with Bader's analysis of the density", "program": "our DFT code", "known_error": "In our tests on over 100 crystals, our DFT code's and VASP's mean charges of an element differed by 0.01 e in the median, and by about 0.3 e at most, in perchlorates, where our DFT code's match a calculation with all the electrons."}, "notes": ["A Bader charge is not an oxidation state: in a salt it's usually smaller, and in an alloy it also counts how the atoms share the space.", "Our own script averages the atoms' charges, and gives any maximum of the density on a bond between two like atoms of a non-metal or metalloid to those atoms.", "Electrons between the atoms, as in an electride, count as an atom's unless the density has a maximum there.", "The values leave out spin–orbit coupling."], "values": {"mean_charges_e": {"Sr": 1.39, "Bi": -1.39}, "mean_basin_volumes_Å3": {"Sr": 22.7, "Bi": 55.5}}, "structure": {"cell": {"a": 5.17, "c": 6.754}, "sites": [["Sr", "2c", "1/3", "2/3", 0.25], ["Bi", "2a", 0, 0, 0]], "relaxed_in": "r²SCAN+rVV10", "starting_structure": "a calculated one from the Alexandria database"}, "ground_state": {"method": "r²SCAN+rVV10", "program": "our DFT code", "energy_above_hull_meV_per_atom": 6, "magnetic_order": "none"}, "notes_on_the_results": {"notes": ["The remaining notes are on the crystal's structure and ground state.", "Spin–orbit coupling takes the ground state's density of states at the Fermi level from 0.28 to 0.43 per eV per atom."]}, "run_times": {"this_property": ["Our DFT code, r²SCAN+rVV10 single point with Bader charges (4 atoms, 1,690 k-points): 30 s on 4 vCPUs (AMD EPYC)."]}}